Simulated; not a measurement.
{"formula": "InCrSe3", "space_group": "P2_1/m", "property": "electric field gradients and quadrupole couplings", "method": {"name": "r²SCAN+rVV10", "program": "dft", "known_error": "In our tests on 74 crystals, none a known magnet or with a U, 83 quadrupole couplings lay typically 10% from the measured ones, but small ones can be far off, and in four salts with nearly degenerate d orbitals Fe's Mössbauer splittings were mostly 1.6 to 3 times too large."}, "notes": ["The gradients are for atoms at rest. Vzz is the tensor's principal value of largest size. A coupling is the size of eQVzz/h, for the isotope's tabulated quadrupole moment Q (Stone, IAEA, INDC(NDS)-0833, 2021). A site's number counts its element's sites in the structure's order.", "Spin–orbit coupling is left out, which can move the gradients at and beside In. In our tests it moved some heavy elements' by next to nothing, and Bi's in Bi₂Se₃ by over half.", "The gradients are those of the magnetic state, whose order, uneven filling of the orbitals or slight distortion can give a site a gradient or an asymmetry that the structure's symmetry forbids. Where it makes a site's atoms differ, the largest is given. An NQR line leaves out the hyperfine field of that order, which would split it.", "The remaining notes are on the crystal's structure and ground state.", "Without a U, the gap in r²SCAN+rVV10 of a compound with moments on an open d shell can be several times too narrow.", "r²SCAN+rVV10 can choose the wrong magnetic order, or give one to a crystal that really has none."], "caution": "The crystal's structure or ground state is in some doubt; see the notes after the results.", "values": {"sites": {"In": {"Vzz_1e21_V_per_m2": 19.1, "asymmetry": 0.37, "Vzz_axis": "at 66° to its shortest bond (to Se)", "isotope": "115In", "quadrupole_coupling_size_MHz": 357, "highest_NQR_line_MHz": 58.9}, "Cr": {"Vzz_1e21_V_per_m2": 0.56, "asymmetry": 0.79, "isotope": "53Cr", "quadrupole_coupling_size_MHz": 2.04, "highest_NQR_line_MHz": 1.12}, "Se1": {"Vzz_1e21_V_per_m2": -11.0, "asymmetry": 0.44}, "Se2": {"Vzz_1e21_V_per_m2": 13.2, "asymmetry": 0.75}, "Se3": {"Vzz_1e21_V_per_m2": 2.74, "asymmetry": 0.31}}}, "structure": {"cell": {"a": 6.71, "b": 3.798, "c": 9.084, "beta": 89.42}, "sites": [["In", "2e", 0.0905, 0.25, 0.2735], ["Cr", "2e", 0.4185, 0.25, 0.6616], ["Se", "2e", 0.1233, 0.25, 0.8373], ["Se", "2e", 0.4536, 0.25, 0.1804], ["Se", "2e", 0.7362, 0.25, 0.4994]], "relaxed_in": "r²SCAN+rVV10", "starting_structure": "a calculated one from the Alexandria database"}, "ground_state": {"method": "r²SCAN+rVV10", "program": "dft", "energy_above_hull_meV_per_atom": 46, "magnetic_order": "antiferromagnetic"}, "notes_on_the_results": {"notes": ["By Löwdin's projections, In's p orbital along the axis of Vzz holds 0.44 electrons, and the two across it 0.56 each on average. These counts move charge from anions to cations, so they compare only between sites with like neighbours, and to about 0.03 electron. In our tests an imbalance of under 0.2 electron followed the gradient poorly.", "The remaining notes are on the crystal's structure and ground state.", "Another structure of this formula, one built by analogy with a form of GaCrSe₃, in space group Pnma, lies 15 meV per atom below the crystal."]}, "run_times": {"this_property": ["r²SCAN+rVV10 single point with electric field gradients (20 atoms, 80 k-points, spin-polarised): 53 s on 16 vCPUs (Intel Xeon).", "r²SCAN+rVV10 single point (20 atoms, 80 k-points, spin-polarised): 72 s on 16 vCPUs (Intel Xeon).", "Together these used 33 vCPU-minutes."]}}